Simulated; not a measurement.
{"formula": "Tl2PbNb2O7", "space_group": "C2/m", "property": "effective masses", "method": {"name": "r²SCAN+rVV10 without spin–orbit coupling or phonons, as the bare bands' conductivity masses, averaged over each edge's carriers at 300 K", "program": "The DFT code and BoltzTraP2 26.3.1", "known_error": "In our tests against HSE06 with spin–orbit coupling, r²SCAN's mean masses were 8% off for the electrons of 12 semiconductors and 13% off for the holes of nine, which were mostly too light."}, "notes": ["A carrier's mass is the harmonic mean over directions.", "The distance to the next band is the least at one k-point, among the states within 0.1 eV of the edge.", "Values are capped at 50 mₑ. A heavier mass is only rough, and the interpolation's noise can make it far too light.", "Coordinates of k are in the reciprocal axes of the conventional cell.", "The remaining notes are on the crystal's structure and ground state.", "The gap in r²SCAN+rVV10 is typically 20 to 30% too narrow, by our tests."], "structure": {"cell": {"a": 5.668, "b": 5.637, "c": 11.447, "beta": 100.58}, "sites": [["Tl", "4i", 0.1874, 0, 0.3939], ["Pb", "2a", 0, 0, 0], ["Nb", "4i", 0.4133, 0, 0.8125], ["O", "2b", 0, 0.5, 0], ["O", "4i", 0.3802, 0, 0.6484], ["O", "8j", 0.1898, 0.2528, 0.8279]], "relaxed_in": "r²SCAN+rVV10", "starting_structure": "a calculated one from the Alexandria database"}, "values": {"electron_mass_mₑ": 0.73, "electron_masses_by_direction_mₑ": {"along a": 0.44, "along b": 0.55, "normal to the ab plane": "over 50"}, "electron_density_of_states_mass_mₑ": 2.2, "effective_density_of_conduction_states_at_300_K_per_cm3": 8.1e+19, "conduction_bottom_at": "Γ", "distance_to_the_next_conduction_band_eV": 0.0, "hole_mass_mₑ": 0.67, "hole_masses_by_direction_mₑ": {"at 11° from [10−1]": 0.44, "along b": 0.75, "at 26° from [101]": 1.1}, "hole_density_of_states_mass_mₑ": 1.2, "effective_density_of_valence_states_at_300_K_per_cm3": 3.2e+19, "valence_top_at": "zone-boundary point k = (0.5, 0.5, −0.5)", "distance_to_the_next_valence_band_eV": 0.25}, "ground_state": {"method": "r²SCAN+rVV10", "program": "dft", "energy_above_hull_meV_per_atom": 1, "magnetic_order": "none"}, "notes_on_the_results": {"notes": ["Electrons, whose edge lies at Γ: 0.44 mₑ along a, 0.55 along b and 14000 normal to the ab plane, with a harmonic mean of 0.73. Their density-of-states mass, with all bands and valleys, is 2.18 mₑ. At the edge's own wavevector, the next band lies 0.01 eV higher. Among the states within 0.1 eV of the edge, that vertical distance falls to zero."]}, "run_times": {"this_property": ["r²SCAN+rVV10 single point with band energies, 5 runs (12 atoms, 48 k-points): from 8 s (bands at 320 k-points) to 13 s (bands at 285 k-points) on 16 vCPUs (Intel Xeon), summing to 53 s.", "r²SCAN+rVV10 single point with band energies (12 atoms, 48 k-points, bands at 1 k-point): 6 s on 4 vCPUs (Intel Xeon).", "BoltzTraP2, band interpolation and Boltzmann transport (12 atoms, 5 bands, 588 irreducible k-points): 7 s on 4 vCPUs (AMD EPYC).", "Together these used 15 vCPU-minutes."]}}